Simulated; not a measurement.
{"material": "Cr(110) on Y₂SiO₅(−111) (X2 oxyorthosilicate structure)", "family": "metal films on oxides and halides", "design": {"metal": "Cr(110)", "substrate": "Y2SiO5(-111)"}, "interface": "Cr(110) on Y₂SiO₅(−111) (X2 oxyorthosilicate structure)", "metal_structure": "bcc", "model": "A clean film on a clean face, at 0 K. It is strained to a common cell with at least six of its atoms to a layer, and never to a smaller one or a multiple of that, even where the two lattices match, so it usually meets the face at many different sites. The work of adhesion is the work to part them, or twice the metal's surface energy if that is less. The contact angle follows from it by the Young–Dupré equation.", "method": "r²SCAN+rVV10 with PAW at 450 eV, in our DFT code. The learned potential PET-MAD searched for the face's reconstruction and the film's placing, and DFT relaxed the lowest that it found, with the ceramic's lower half held and the film's outer layers rigid. There is no dipole correction. Each material's crystal and surface energy, and an insulator's band edges, were calculated once beforehand, and aren't among this design's timed runs.", "check_against_measurements": {"summary": "The work of adhesion was compared with published wetting, mostly read at second hand (Harding 1970, Ogino 1973, Li 1992, Gladkikh 2015, and others). Nearly all is of liquid drops, whose works were divided by 0.78, the median ratio of the liquids' measured tensions to the calculated surface energies. On 46 pairs, changes were 0.73 J/m² off, against 0.84 for predicting none, but changes of substrate alone were no better than predicting none, and Fe, Co and Ni on silica came out about 1 J/m² too low. So the least change is supported only for a change of metal. A single contact angle, fitted to all pairs, does better, at 0.60. Pairs that reacted in the laboratory were left out, though some are allowed here, such as Ti on MgO. The angle was not scored, and the height and the barrier are unchecked. Three pairs that were found later, on Y₂O₃ and BaTiO₃, were missed by 0.4 to 0.6 J/m², and leave those figures nearly as they are. Only 16 of the listed crystals were compared, so the rest are unchecked, as are films of Sb, Bi and compounds.", "properties": {"work of adhesion": {"bar": "missed, with an error in a change of 0.73 J/m² where at most 0.45 was allowed, and 73% of signs right where 80% were needed", "least_change_taken_as_resolved": "0.8 J/m²"}}, "failed": {"a work of adhesion's change between two substrates": "an error in a change of 0.68 J/m², against a bar of 0.45 and 0.60 for predicting no change"}}, "warnings": ["To fit the cell, the film is strained by over 7% in one direction, far more than a thick film would hold. The work to part is that strained film's, while the metal's surface energy, which sets the contact angle and caps the work of adhesion, is the unstrained one.", "This method makes chromium far too magnetic, with 2.4 to 2.8 μB inside test films and a lattice constant of 2.945 Å in our DFT code, and 2.7 μB and 2.950 Å for the crystal in VASP, against a measured 0.62 μB and 2.884 Å (as quoted by Harris-Lee et al. 2021, arXiv:2103.02532). Held nonmagnetic, in cells of other strains, its surface energy was a quarter higher, and its work to part about 0.1 J/m² higher on three oxides and 1.0 higher on one nitride. So its values needn't be real chromium's.", "The pair was screened for reactions by a potential with no spin, which can miss this metal's."], "work_of_adhesion_J_per_m2": 1.61, "work_to_part_J_per_m2": 1.61, "work_to_part_before_sides_relax_J_per_m2": 2.45, "work_to_part_by_PET_MAD_J_per_m2": 1.67, "given_back_as_sides_relax_J_per_m2": {"film": 0.2, "ceramic": 0.65}, "contact_angle_degrees": 119, "metal_surface_energy_J_per_m2": 3.13, "ceramic_surface_energy_mean_of_both_faces_J_per_m2": 1.4, "first_layer_above_highest_ceramic_atom_angstrom": 1.61, "first_layer_to_nearest_ceramic_atom": {"Cr–O": {"least_angstrom": 1.95, "mean_angstrom": 2.71, "film_atoms": 12, "film_atoms_near_the_least": 6, "near_means_within_angstrom": 0.35}, "Cr–Y": {"least_angstrom": 2.68, "mean_angstrom": 3.38, "film_atoms": 12, "film_atoms_near_the_least": 1, "near_means_within_angstrom": 0.35}, "Cr–Si": {"least_angstrom": 3.05, "mean_angstrom": 4.15, "film_atoms": 12, "film_atoms_near_the_least": 3, "near_means_within_angstrom": 0.35}}, "in_the_top_angstrom_of_a_cell_of_the_bare_face": "4 O and 2 Y", "area_angstrom2": 75.7, "film_principal_strains": [0.0797, -0.047], "angle_as_laid_between_film_shortest_in_plane_bond_and_face_shortest_repeat_degrees": 38.4, "k_mesh": [3, 3, 1], "electron_barrier_with_HSE06_edges_eV": 2.47, "ceramic_HSE06_gap_on_its_mesh_eV": 6.59, "barrier_range_over_the_middle_atoms_eV": 0.79, "barrier_definition": "The bulk's HSE06 conduction edge, lined up on the electrostatic potential at the slab's middle atoms, less the slab's r²SCAN+rVV10 Fermi level. The range is the span of those atoms' line-ups. That span is between single sites of a thin, relaxed slab, and isn't the mean's error. In 173 test designs the innermost atoms alone moved the mean by at most about 0.25 eV.", "bulk_HSE06_and_r2SCAN_edges_seconds_on_16_CPUs": 223, "crystals": ["Y₂SiO₅ is indexed in C2/c, with a = 14.403 Å, b = 6.693 Å, c = 10.373 Å, β = 122.2°, as DFT relaxed it. It started from the Crystallography Open Database's entry 1542007, which PET-MAD relaxed first."], "structure_relaxed_by_PET_MAD": {"cell_angstrom": [[0.085, 7.94, 0.0], [-9.538, 0.0, 0.0], [0.0, 0.0, 29.26]], "elements": ["O", "O", "Y", "O", "O", "Y", "O", "Si", "O", "Y", "Y", "O", "O", "O", "Si", "O", "O", "Si", "O", "O", "O", "Y", "Y", "O", "Si", "O", "Y", "O", "O", "Y", "O", "O", "O", "O", "Y", "O", "O", "Y", "O", "Si", "O", "Y", "Y", "O", "O", "O", "Si", "O", "O", "Si", "O", "O", "O", "Y", "Y", "O", "Si", "O", "Y", "O", "O", "Y", "O", "O", "Cr", "Cr", "Cr", "Cr", "Cr", "Cr", "Cr", "Cr", "Cr", "Cr", "Cr", "Cr", "Cr", "Cr", "Cr", "Cr", "Cr", "Cr", "Cr", "Cr", "Cr", "Cr", "Cr", "Cr", "Cr", "Cr", "Cr", "Cr", "Cr", "Cr", "Cr", "Cr", "Cr", "Cr", "Cr", "Cr", "Cr", "Cr", "Cr", "Cr", "Cr", "Cr", "Cr", "Cr", "Cr", "Cr", "Cr", "Cr"], "positions_angstrom": [[-7.999, 5.93, 5.5], [-3.49, 0.671, 5.676], [-0.515, 5.414, 5.823], [-5.55, 6.91, 6.27], [-6.074, 1.439, 6.547], [-7.879, 0.114, 6.346], [-2.186, 4.026, 6.318], [-4.835, 0.364, 6.511], [-0.557, 7.296, 6.732], [-6.557, 5.156, 7.059], [-1.949, 1.122, 7.151], [-9.173, 1.95, 7.126], [-9.205, 4.611, 7.642], [-4.619, 4.204, 7.642], [-2.986, 4.218, 7.715], [-4.214, 0.438, 8.06], [-7.638, 6.921, 8.176], [-8.74, 3.122, 8.179], [-7.147, 3.366, 8.405], [-2.71, 2.829, 8.592], [-2.463, 5.534, 8.537], [-0.366, 6.321, 9.042], [-5.153, 2.339, 9.008], [-1.608, 0.215, 9.237], [-7.025, 7.272, 9.664], [-9.395, 2.911, 9.652], [-3.55, 7.168, 9.814], [-5.685, 6.387, 9.869], [-6.86, 0.904, 9.85], [-1.734, 2.018, 10.497], [-8.217, 6.623, 10.564], [-3.86, 1.212, 10.728], [-5.649, 3.289, 11.058], [-1.293, 5.785, 11.124], [-7.771, 2.414, 11.198], [-2.62, 3.566, 11.919], [-3.844, 5.96, 11.751], [-5.987, 5.301, 11.846], [-0.093, 1.262, 11.935], [-2.484, 5.164, 12.064], [-7.94, 4.251, 12.347], [-4.333, 2.185, 12.693], [-9.145, 6.082, 12.602], [-7.104, 6.996, 13.383], [-6.697, 1.713, 13.235], [-2.36, 1.157, 13.349], [-0.742, 1.219, 13.419], [-2.005, 5.541, 13.592], [-5.553, 4.456, 13.845], [-6.419, 0.309, 14.087], [-4.801, 0.204, 14.051], [-0.371, 7.708, 14.102], [-0.132, 2.411, 14.318], [-7.6, 3.406, 14.567], [-2.761, 7.335, 14.83], [-8.955, 5.067, 14.624], [-4.708, 4.34, 15.23], [-7.081, 0.542, 15.58], [-1.422, 3.986, 15.186], [-3.552, 3.288, 14.843], [-4.072, 5.666, 15.979], [-8.675, 6.9, 15.72], [-5.954, 3.825, 16.197], [-1.233, 5.985, 16.292], [-6.838, 8.922, 17.618], [-6.823, 12.729, 17.846], [-9.964, 8.891, 17.995], [-9.898, 12.867, 17.882], [-12.911, 8.776, 17.852], [-12.935, 12.75, 17.908], [-5.522, 10.69, 17.812], [-4.624, 6.891, 17.718], [-8.383, 10.865, 17.916], [-8.48, 6.861, 18.522], [-11.175, 10.909, 18.128], [-11.314, 7.002, 17.81], [-6.649, 10.794, 19.735], [-6.346, 6.865, 19.677], [-9.698, 10.87, 19.814], [-10.187, 6.874, 19.864], [-13.286, 10.815, 19.711], [-13.082, 6.856, 19.693], [-5.099, 8.83, 19.694], [-5.027, 12.788, 19.651], [-8.146, 8.82, 19.747], [-8.082, 12.847, 19.738], [-11.62, 8.906, 19.767], [-11.612, 12.843, 19.732], [-6.711, 8.845, 21.678], [-6.669, 12.815, 21.678], [-9.891, 8.845, 21.678], [-9.848, 12.815, 21.678], [-13.07, 8.845, 21.678], [-13.027, 12.815, 21.678], [-5.1, 10.83, 21.678], [-5.143, 6.86, 21.678], [-8.28, 10.83, 21.678], [-8.322, 6.86, 21.678], [-11.459, 10.83, 21.678], [-11.501, 6.86, 21.678], [-6.69, 10.83, 23.76], [-6.733, 6.86, 23.76], [-9.869, 10.83, 23.76], [-9.912, 6.86, 23.76], [-13.048, 10.83, 23.76], [-13.091, 6.86, 23.76], [-5.122, 8.845, 23.76], [-5.079, 12.815, 23.76], [-8.301, 8.845, 23.76], [-8.258, 12.815, 23.76], [-11.48, 8.845, 23.76], [-11.438, 12.815, 23.76]]}, "structure_relaxed_by_DFT": {"cell_angstrom": [[0.085, 7.94, 0.0], [-9.538, 0.0, 0.0], [0.0, 0.0, 29.26]], "elements": ["O", "O", "Y", "O", "O", "Y", "O", "Si", "O", "Y", "Y", "O", "O", "O", "Si", "O", "O", "Si", "O", "O", "O", "Y", "Y", "O", "Si", "O", "Y", "O", "O", "Y", "O", "O", "O", "O", "Y", "O", "O", "Y", "O", "Si", "O", "Y", "Y", "O", "O", "O", "Si", "O", "O", "Si", "O", "O", "O", "Y", "Y", "O", "Si", "O", "Y", "O", "O", "Y", "O", "O", "Cr", "Cr", "Cr", "Cr", "Cr", "Cr", "Cr", "Cr", "Cr", "Cr", "Cr", "Cr", "Cr", "Cr", "Cr", "Cr", "Cr", "Cr", "Cr", "Cr", "Cr", "Cr", "Cr", "Cr", "Cr", "Cr", "Cr", "Cr", "Cr", "Cr", "Cr", "Cr", "Cr", "Cr", "Cr", "Cr", "Cr", "Cr", "Cr", "Cr", "Cr", "Cr", "Cr", "Cr", "Cr", "Cr", "Cr", "Cr"], "positions_angstrom": [[-7.999, 5.93, 5.5], [-3.49, 0.671, 5.676], [-0.515, 5.414, 5.823], [-5.55, 6.91, 6.27], [-6.074, 1.439, 6.547], [-7.879, 0.114, 6.346], [-2.186, 4.026, 6.318], [-4.835, 0.364, 6.511], [-0.557, 7.296, 6.732], [-6.557, 5.156, 7.059], [-1.949, 1.122, 7.151], [-9.173, 1.95, 7.126], [-9.205, 4.611, 7.642], [-4.619, 4.204, 7.642], [-2.986, 4.218, 7.715], [-4.214, 0.438, 8.06], [-7.638, 6.921, 8.176], [-8.74, 3.122, 8.179], [-7.147, 3.366, 8.405], [-2.71, 2.829, 8.592], [-2.463, 5.534, 8.537], [-0.366, 6.321, 9.042], [-5.153, 2.339, 9.008], [-1.608, 0.215, 9.237], [-7.025, 7.272, 9.664], [-9.395, 2.911, 9.652], [-3.55, 7.168, 9.814], [-5.685, 6.387, 9.869], [-6.86, 0.904, 9.85], [-1.734, 2.018, 10.497], [-8.217, 6.623, 10.564], [-3.86, 1.212, 10.728], [-5.65, 3.304, 11.024], [-1.296, 5.8, 11.098], [-7.767, 2.423, 11.198], [-2.612, 3.578, 11.886], [-3.85, 5.956, 11.741], [-5.998, 5.298, 11.854], [-0.088, 1.248, 11.912], [-2.48, 5.175, 12.048], [-7.955, 4.259, 12.322], [-4.324, 2.206, 12.69], [-9.154, 6.079, 12.598], [-7.105, 6.982, 13.364], [-6.692, 1.709, 13.154], [-2.364, 1.145, 13.306], [-0.748, 1.219, 13.396], [-1.976, 5.564, 13.564], [-5.589, 4.404, 13.837], [-6.414, 0.321, 14.021], [-4.797, 0.207, 13.994], [-0.372, 7.716, 14.099], [-0.147, 2.438, 14.265], [-7.595, 3.352, 14.578], [-2.771, 7.348, 14.828], [-8.924, 5.043, 14.625], [-4.696, 4.304, 15.199], [-7.083, 0.628, 15.488], [-1.422, 4.027, 15.167], [-3.518, 3.3, 14.742], [-4.093, 5.661, 15.916], [-8.637, 6.906, 15.658], [-5.861, 3.711, 16.216], [-1.232, 6.006, 16.318], [-6.727, 8.747, 17.56], [-6.605, 12.818, 17.864], [-9.739, 8.87, 18.031], [-9.826, 12.827, 17.918], [-12.901, 8.874, 17.919], [-12.863, 12.767, 17.91], [-5.081, 10.727, 17.897], [-4.893, 6.867, 17.72], [-8.251, 10.833, 18.014], [-8.198, 6.855, 18.3], [-11.332, 10.799, 18.051], [-11.276, 6.991, 17.924], [-6.577, 10.798, 20.021], [-6.566, 6.865, 20.053], [-9.764, 10.854, 20.094], [-9.834, 6.862, 20.119], [-12.958, 10.827, 20.056], [-12.968, 6.865, 20.02], [-5.009, 8.826, 20.006], [-4.966, 12.808, 20.004], [-8.185, 8.875, 20.129], [-8.149, 12.783, 20.113], [-11.378, 8.847, 20.099], [-11.334, 12.834, 20.058], [-6.604, 8.845, 22.18], [-6.562, 12.815, 22.18], [-9.784, 8.845, 22.18], [-9.741, 12.815, 22.18], [-12.963, 8.845, 22.18], [-12.92, 12.815, 22.18], [-4.993, 10.83, 22.18], [-5.036, 6.86, 22.18], [-8.173, 10.83, 22.18], [-8.215, 6.86, 22.18], [-11.352, 10.83, 22.18], [-11.394, 6.86, 22.18], [-6.583, 10.83, 24.262], [-6.626, 6.86, 24.262], [-9.762, 10.83, 24.262], [-9.805, 6.86, 24.262], [-12.941, 10.83, 24.262], [-12.984, 6.86, 24.262], [-5.015, 8.845, 24.262], [-4.972, 12.815, 24.262], [-8.194, 8.845, 24.262], [-8.151, 12.815, 24.262], [-11.373, 8.845, 24.262], [-11.33, 12.815, 24.262]]}, "run_times": ["search of a film's placings with PET-MAD (112 atoms): 200 s on 16 vCPUs (AMD EPYC).", "r²SCAN+rVV10 relaxation of a slab in our DFT code (112 atoms): 714 s on 60 vCPUs (AMD EPYC).", "r²SCAN+rVV10 relaxation of a slab in our DFT code, 5 runs (48 to 64 atoms): 24 to 445 s each on 16 vCPUs (AMD EPYC).", "r²SCAN+rVV10 levels of a slab in our DFT code (112 atoms): 126 s on 60 vCPUs (Intel Xeon)."]}